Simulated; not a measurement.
{"formula": "Ti2FeCoIr2Ga2", "space_group": "P-4m2", "property": "magnetic ground state among collinear orders", "method": {"name": "r²SCAN", "program": "dft", "known_error": "On metals of V to Ni other than oxides and halides in our tests, it told rightly whether a magnet has a net moment or is an antiferromagnet in 82 of 96, made strong magnets' net moments 14% too large on average, and gave moments to 13 of 22 that have no magnetic order. Its competing phases and elements may have used any of our builds. Put on one zero, their energies agreed within 0.13 meV per atom in nine of ten, but about one magnetic run in fifty ended in another state."}, "notes": ["The moments are spins alone, and a site's is that within a sphere whose radius is about 0.4 of its atom's shortest bond.", "A label such as Ir1 counts that element's sites, in the structure's order.", "The values with spin–orbit coupling rest on a further run, with no atom moved and the spins started along c. All the others leave it out.", "r²SCAN puts the magnetic metals Cr, Fe and Co too low in energy beside many of their compounds, so one that has been made can seem unstable, most of all where that element is among its competing phases.", "Plain r²SCAN's moments in the antiferromagnetic metals that we tested were about right where the measured ones are large, but 1 to 2 μB too high where those are about 2 μB or less. Plain r²SCAN also gives moments, small or large, to many metals that have no magnetic order."], "caution": "Some of these results are doubtful; see the notes after them.", "structure": {"cell": {"a": 4.227, "c": 5.985}, "sites": [["Ti", "2g", 0, 0.5, 0.2488], ["Fe", "1a", 0, 0, 0], ["Co", "1c", 0.5, 0.5, 0.5], ["Ir", "1b", 0.5, 0.5, 0], ["Ir", "1d", 0, 0, 0.5], ["Ga", "2g", 0, 0.5, 0.7488]], "relaxed_in": "r²SCAN", "starting_structure": "a calculated one from the Open Quantum Materials Database"}, "values": {"magnetic_order": "antiferromagnetic", "kind_of_order_is_decided_in_this_method": true, "net_moment_μB_per_formula_unit": 0.0, "site_moments_μB": {"Co": [1.44, -1.44], "Ir1": [0.08, -0.08]}, "with_spin_orbit": {"sizes_of_spin_moments_μB": {"Co": 1.45}}, "without_it_on_the_same_k_points": {"sizes_of_spin_moments_μB": {"Co": 1.45}}, "list_of_orders": [{"order": "the ground state's order (spins opposed in all of the Co–Co pairs at 4.23 Å and none at 5.98 Å)", "energy_meV_per_magnetic_atom": -3.9}, {"order": "Co opposed to Fe (spins opposed in none of the Fe–Fe pairs at 4.23 Å, none of the Co–Co pairs at 4.23 Å, all of the Co–Fe pairs at 4.23 Å and none of the Co–Co pairs at 5.98 Å) (0.5 μB on Fe)", "energy_meV_per_magnetic_atom": 0}, {"order": "spins opposed in all of the Co–Co pairs at 4.23 Å and 1/3 at 5.98 Å", "energy_meV_per_magnetic_atom": 62}, {"order": "spins opposed in all of the Fe–Fe pairs at 4.23 Å, all of the Co–Co pairs at 4.23 Å, half of the Co–Fe pairs at 4.23 Å and 1/3 of the Co–Co pairs at 5.98 Å (1.6 μB on Fe)", "energy_meV_per_magnetic_atom": 67}]}, "ground_state": {"method": "r²SCAN", "program": "dft", "energy_above_hull_meV_per_atom": 41}, "notes_on_the_results": {"notes": ["By their coarse meshes of k-points, the list's energies can be several meV off.", "Spins are opposed in all of the Co–Co pairs at 4.23 Å and in none at 5.98 Å. The spins form alternating (110) layers, 3.0 Å apart.", "This is the lowest state found from 18 collinear starts. The list's distances and energies, per Co, are from rougher runs with fewer k-points, on the structure relaxed from parallel spins. With the full k-points, and relaxed only where that promised a gain, this state lies 7.0 meV per Co below the state whose large Co spins are parallel. Relaxing this order promised next to no gain, so its structure is the one to which the parallel start relaxed. The list leaves out further states, from +78 up."]}}